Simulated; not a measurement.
{"formula": "ZnCr2SnO6", "space_group": "R3", "property": "relaxed structure and formation energy", "method": {"name": "r²SCAN+U (U = 1 eV on Cr)", "program": "dft", "known_error": "On oxides and halides with a U in our tests, it missed measured formation enthalpies by 0.03 eV per atom and volumes by 1% on average. Its competing phases and elements may have used one too. Put on one zero, their energies agreed within 0.13 meV per atom in nine of ten, but about one magnetic run in fifty ended in another state."}, "notes": ["A learned potential took the relaxation's first steps, and DFT finished it. No distortion of lower symmetry was looked for, except any that an order of spins or orbitals brings, so the crystal may be unstable against one.", "The values with spin–orbit coupling rest on a further run, with no atom moved and the spins started along c. All the others leave it out.", "The hull is built from a list of measured and predicted phases of these elements, in the same method. Most of those were relaxed by a learned potential and then loosely by DFT, which in a few left the potential's cell as it was.", "The energies of the metals with a U, and of O₂, F₂ and Cl₂, each have a shift that is fitted to measured formation enthalpies.", "A label such as Cr1 counts that element's sites, in the structure's order.", "The formation energy is relative to hcp Zn, Cr's fitted energy, grey Sn and O₂'s fitted energy.", "Our list of phases has no other structure of this formula, so none was compared.", "In our tests on oxides, the gap in r²SCAN with a U missed measured ones by 0.5 eV on average, and was about as often too wide as too narrow.", "r²SCAN+U can choose the wrong magnetic order, or give one to a crystal that really has none."], "structure": {"cell": {"a": 5.142, "c": 13.744}, "sites": [["Zn", "3a", 0, 0, 0], ["Cr", "3a", 0, 0, 0.2149], ["Cr", "3a", 0, 0, 0.7165], ["Sn", "3a", 0, 0, 0.5111], ["O", "9b", 0.0388, 0.6853, 0.7877], ["O", "9b", 0.047, 0.3574, 0.2858]], "relaxed_in": "r²SCAN+U (U = 1 eV on Cr)", "before_relaxation": {"source": "a calculated one from the Alexandria database", "space_group": "R3", "cell": {"a": 5.224, "c": 13.981}, "sites": [["Zn", "3a", 0, 0, 0], ["Cr", "3a", 0, 0, 0.2153], ["Cr", "3a", 0, 0, 0.717], ["Sn", "3a", 0, 0, 0.5116], ["O", "9b", 0.0382, 0.6837, 0.788], ["O", "9b", 0.047, 0.3583, 0.2861]]}}, "values": {"formation_energy_eV_per_atom": -2.069, "energy_above_hull_meV_per_atom": 104, "band_gap_eV": 2.67, "gap_is_direct": true, "least_direct_gap_eV": 2.67, "density_g_per_cm3": 6.08, "volume_Å3_per_atom": 10.49, "magnetic_order": "ferromagnetic", "kind_of_order_is_decided_in_this_method": true, "net_moment_μB_per_formula_unit": 6.0, "formation_energy_with_spin_orbit_eV_per_atom": -2.066, "band_gap_with_spin_orbit_eV": 2.67, "dimensions_of_bonding": 3, "is_polar": true, "nearest_neighbours_Å": {"Cr–O": 1.98, "Zn–O": 2.01, "Sn–O": 2.02}, "neighbours": {"Zn": "6 O (3 at 2.01 and 3 at 2.28 Å) [ZnO₆ octahedron, uneven bonds, angles 73 to 110°]", "Cr1": "6 O (3 at 1.99 and 3 at 2.03 Å) [CrO₆ octahedron, angles 84 to 98°]", "Cr2": "6 O (3 at 1.98 and 3 at 2.04 Å) [CrO₆ octahedron, angles 82 to 98°]", "Sn": "6 O (3 at 2.02 and 3 at 2.14 Å) [SnO₆ octahedron, angles 77 to 106°]", "O1": "2 Cr at 1.98 and 2.03 Å, 1 Sn at 2.02 Å and 1 Zn at 2.28 Å", "O2": "2 Cr at 1.99 and 2.04 Å, 1 Zn at 2.01 Å and 1 Sn at 2.14 Å"}, "shortest_distances_of_other_pairs_Å": {"Cr–Sn": 2.82, "Zn–Cr": 2.95, "Zn–Sn": 3.66, "Cr–Cr": 3.74}, "lowest_mixture_of_other_formulas": [{"formula": "ZnCr2O4", "space_group": "Fd-3m", "share_of_atoms": 0.7, "formation_energy_eV_per_atom": -2.261, "structure_is_from": "the Materials Project"}, {"formula": "SnO2", "space_group": "P4_2/mnm", "share_of_atoms": 0.3, "formation_energy_eV_per_atom": -1.968, "structure_is_from": "the Materials Project"}], "energy_above_that_mixture_meV_per_atom": 104}, "notes_on_the_results": {"notes": ["Through its 6 O, Zn shares a face with 1 Cr, edges with 3 Cr, and corners with 3 Cr and 6 Sn. Through its 6 O, Cr1 shares a face with 1 Zn, edges with 3 Sn, and corners with 3 Zn and 6 Cr (Cr–O–Cr 137 to 139°). Through its 6 O, Cr2 shares a face with 1 Sn, edges with 3 Zn, and corners with 6 Cr (Cr–O–Cr 137 to 139°) and 3 Sn. Through its 6 O, Sn shares a face with 1 Cr, edges with 3 Cr, and corners with 6 Zn and 3 Cr.", "Occupations of the d shells' natural orbitals, out of 1 for each spin, with U = 1 eV on Cr: Cr1, majority 0.98 × 3, 0.31 × 2 and minority 0.23 × 2, 0.08 × 3; Cr2, majority 0.98 × 3, 0.31 × 2 and minority 0.23 × 2, 0.09, 0.08 × 2.", "The band gap is direct, at the zone-boundary point k = (0, 0.5, 1). Both edges of the gap belong to the majority spin. Here k is in the reciprocal axes of the conventional cell."]}, "run_times": {"relaxation_and_ground_state": ["The learned potential PET-OMat, first guess at the structure, which DFT may not use (10 atoms): 7 s on 4 vCPUs (Intel Xeon).", "r²SCAN+U single point, 8 runs: from 8 s (10 atoms, 98 k-points, light settings) to 16 s (20 atoms, 49 k-points, spin-polarised, light settings) on 4 vCPUs (AMD EPYC), summing to 1.7 min.", "r²SCAN+U single point, 9 runs (spin-polarised): from 11 s (20 atoms, 54 k-points, light settings) to 86 s (40 atoms, 128 k-points) on 16 vCPUs (AMD EPYC), summing to 3.6 min.", "r²SCAN+U relaxation, 2 runs (spin-polarised): 10 s (10 atoms, 98 k-points, 6 steps) and 21 s (20 atoms, 54 k-points, 5 steps) on 16 vCPUs (AMD EPYC).", "r²SCAN+U single point with band energies, 2 runs (10 atoms, 8×8×8 k-mesh, spin-polarised): 15 s (bands at 10 k-points) and 22 s (bands at 90 k-points) on 16 vCPUs (AMD EPYC).", "r²SCAN+U single point with band energies (10 atoms, 4×4×4 k-mesh, bands at 14 k-points, spin-polarised): 14 s on 4 vCPUs (AMD EPYC).", "r²SCAN+U+SOC single point with band energies (10 atoms, 4×4×4 k-mesh, bands at 14 k-points): 54 s on 4 vCPUs (AMD EPYC).", "Together these used 88 vCPU-minutes."]}}